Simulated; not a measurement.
{"formula": "HgAlCl4", "space_group": "P-1", "property": "refractive index and optical absorption", "method": {"name": "r²SCAN+rVV10 by independent particles, moved to HSE06's gap, without excitons, local fields, phonons or spin–orbit coupling", "program": "dft", "known_error": "In our tests on three crystals of molecules or rare-gas atoms the refractive index was 6 to 9% too high, partly because their relaxed cells are denser than the measured ones."}, "notes": ["If p, d or f levels of Hg form a band edge, spin–orbit coupling mixes them, which can shrink the spread between polarisations.", "The onsets rest on HSE06's gap, which is too narrow in such crystals, and leave out excitons, which lower a real edge and so take back much of that error, or reverse it. In our two tests, that gap lay 0.3 and 0.4 eV above the measured edge of absorption.", "Coordinates of k are in the reciprocal axes of the conventional cell.", "The remaining notes are on the crystal's structure and ground state.", "In a crystal of molecules, the gap in r²SCAN+rVV10 was typically 35 to 45% narrower than by G₀W₀ in our tests."], "values": {"refractive_index_at_long_wavelengths": 1.87, "electronic_permittivity": 3.48, "refractive_index_at_589_nm": 1.92, "refractive_index_at_589_nm_by_polarisation": {"at 24° from b": 1.82, "at 33° from a": 1.85, "at 40° from c": 2.09}, "birefringence_at_long_wavelengths": 0.214, "birefringence_at_589_nm": 0.275, "abbe_number": 19, "onset_of_direct_absorption_at_1_per_μm_eV": 3.95, "onset_above_band_gap_eV": 0.11, "onset_of_direct_absorption_at_10_per_μm_eV": 3.97, "direct_absorption_at_589_nm_per_μm": 0, "efficiency_of_an_ideal_solar_cell_0.5_μm_thick_by_direct_absorption_percent": 0.0}, "structure": {"cell": {"a": 6.329, "b": 6.375, "c": 9.142, "alpha": 97.66, "beta": 94.66, "gamma": 118.51}, "sites": [["Hg", "2i", 0.1409, 0.0487, 0.123], ["Al", "2i", 0.222, 0.566, 0.7509], ["Cl", "2i", 0.11, 0.4428, 0.3248], ["Cl", "2i", 0.1967, 0.2228, 0.6746], ["Cl", "2i", 0.3246, 0.6654, 0.9894], ["Cl", "2i", 0.4781, 0.1489, 0.3358]], "relaxed_in": "r²SCAN+rVV10", "starting_structure": "a guess, made by putting other elements into another crystal's structure, and relaxing or resizing it with learned potentials"}, "ground_state": {"method": "r²SCAN+rVV10", "program": "dft", "energy_above_hull_meV_per_atom": 2, "magnetic_order": "none"}, "notes_on_the_results": {"notes": ["Every transition is moved up by 0.71 eV, which makes the least direct gap 3.95 eV, as in HSE06. The band gap in HSE06 is 3.84 eV, and without phonons nothing is absorbed between the two.", "The transition across r²SCAN+rVV10's least direct gap, at a point near k = (0.35, −0.19, 0.37), is allowed: its Kane energy 2|p|²/m is 1.64 eV, as a mean over polarisations.", "Some polarisation reaches 1 per μm at 3.95 eV, and at 4.66 eV all of them do, a spread of 0.71 eV. The first polarisation lies at 39° from c and the last at 22° from a, 39° apart. In between, the strongest absorption falls back to 1.5 per μm, at 4.60 eV.", "Up to 11 eV, the mean ε₂, smoothed by 0.1 eV, has 5 peaks, of which the lowest in energy and the most prominent are 4.0 at 4.1 eV, 2.1 at 6.4 eV, 3.1 at 7.1 eV and 4.6 at 10.5 eV."]}, "run_times": {"this_property": ["HSE06 single point with band energies (12 atoms, 18 k-points, bands at 8 k-points): 26 s on 16 vCPUs (Intel Xeon).", "r²SCAN+rVV10 single point with independent-particle optics (12 atoms, 75 k-points, 109 bands, k·p interpolation between the k-points): 17 s on 16 vCPUs (AMD EPYC).", "r²SCAN+rVV10 single point with independent-particle optics (12 atoms, 75 k-points, 1 k-point for the optics, 26 empty bands): 9 s on 16 vCPUs (AMD EPYC).", "Together these used 14 vCPU-minutes."]}}